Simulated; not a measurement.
{"formula": "Sc2AgAl3", "space_group": "P-6m2", "property": "optical response and colour of a metal", "method": {"name": "r²SCAN", "program": "dft", "known_error": "In our tests on 21 metals, its reflectance near 633 nm missed the measured one by 4 percentage points in the median, but by 19 to 28 in copper, TiN and AuAl₂, and in an earlier test by 38 in VN."}, "notes": ["The spectrum is that of independent particles, without local fields or spin–orbit coupling. The free electrons' damping isn't calculated, but taken as 0.1 eV. The transitions between bands are smeared by 0.1 eV, and their lifetimes, which would smooth peaks and dips, are left out.", "A reflectance is a flat surface's at normal incidence, and the colour is that of its mirror reflection in daylight. They and ε are means over polarisations. The film is free-standing and has that mean ε, and the sunlight is AM1.5G. The sphere is far smaller than the wavelength, and a value for a range is a mean over photon energy. The dip is the lowest clear local minimum from 390 to 750 nm, and its place is only rough.", "The lowest plasmon is taken as the first energy at which ε₁ rises through zero with an ε₂ under 2, or under 5 if that zero is sharp. The strongest peak of energy loss can lie far higher. Over 8 eV ε₁ often grazes zero, so the plasmon can be many eV wide, and another zero could have counted. Its energy hasn't been tested against measurement."], "values": {"unscreened_plasma_energy_of_free_electrons_eV": 4.3, "least_unscreened_plasma_energy_over_polarisations_eV": 4.01, "polarisation_of_plasmon_and_onset": "along c", "lowest_plasmon_eV": 13.97, "interband_onset_eV": null, "reflectance_percent": {"450 nm": 38, "550 nm": 51, "633 nm": 59, "650 nm": 59}, "permittivity_at_633_nm": {"ε1": -4.3, "ε2": 17}, "dip_in_reflectance": {"wavelength_nm": 440, "reflectance_percent": 38}, "interband_ε2": {"0.5 eV": 99, "0.75 eV": 31, "1 eV": 18, "1.25 eV": 16, "1.5 eV": 18, "2 eV": 15, "3 eV": 13, "5 eV": 9.4}, "plasmonic_quality_−ε1/ε2_at_633_nm": 0.25, "colour_CIELAB": {"L*": 77, "a*": 3, "b*": 13, "C*": 13}, "sunlight_absorbed_by_an_opaque_piece_percent": 42, "daylight_through_a_10_nm_film_percent": 34, "width_of_hyperbolic_range_eV": 0.0, "absorption_of_a_small_sphere_in_water_um2_per_um3": {"400 to 700 nm": 19, "700 to 1350 nm": 6.1}, "mean_interband_ε2_from_800_to_2500_nm": 29}, "structure": {"cell": {"a": 4.505, "c": 6.306}, "sites": [["Sc", "2g", 0, 0, 0.2487], ["Ag", "1c", "1/3", "2/3", 0], ["Al", "1d", "1/3", "2/3", 0.5], ["Al", "1e", "2/3", "1/3", 0], ["Al", "1f", "2/3", "1/3", 0.5]], "relaxed_in": "r²SCAN", "starting_structure": "a calculated one, made by putting other elements into a structure from the Materials Project or the Crystallography Open Database and relaxing it with the learned potential PET-OMat"}, "ground_state": {"method": "r²SCAN", "program": "dft", "energy_above_hull_meV_per_atom": 40, "magnetic_order": "none"}, "notes_on_the_results": {"notes": ["The free electrons' plasma energy is 4.30 eV (4.0 across c and 4.8 along c). The plasmon is given for light polarised along c, where the crystal conducts best. That polarisation's ε₁ first rises through zero at 2.62 eV, but with an ε₂ of 6.4 that is too damped to count as a plasmon. The lowest zero that is sharp, or has little loss, is the plasmon at 13.97 eV.", "Up to 8 eV, the mean ε₂ of the transitions between bands has local peaks of 20 at 1.6 eV and 16 at 3.7 eV. For light polarised along c, the ε₂ of the transitions between bands is already over 1 at 0.3 eV, the lowest energy that is looked at, so no onset is given. A clear window, in which it stays under 1 just above the plasmon, is looked for only where the plasmon lies under 5 eV.", "At 633 nm, depending on the polarisation, it reflects 56% across c and 64% along c, a contrast of 9 points by the unrounded values.", "Between 0.5 and 5 eV, a small sphere of it in water absorbs with its most prominent peak at 2.44 eV, where its cross-section for each volume is 25 μm² per μm³ and ε is −2.5 + 6.7i for the polarisation that absorbs most. By 5 eV that cross-section has risen further, to 56. The sphere's plasmon needs ε₁ near −3.5 and a small ε₂.", "From 1.25 eV to 1.88 eV, ε₁ is negative for one polarisation and positive for another, and that is the widest of several such stretches. But to count as hyperbolic it has to be larger in size than ε₂ in both, and no such range is 0.05 eV wide. Within that stretch it comes nearest at 1.44 eV, where ε is 9.5 + 17i across c and −21 + 18i along c.", "The remaining notes are on the crystal's structure and ground state.", "The crystal's relaxation began in space group P3m1 with 6 atoms in the primitive cell, and ended within 0.03 Å of the higher symmetry of space group P-6m2.", "The crystal lies 40 meV per atom above another structure of this formula, one from our own calculations in space group P6_3/mmc."]}, "run_times": {"this_property": ["r²SCAN single point with independent-particle optics (6 atoms, 700 k-points, 69 bands, k·p interpolation between the k-points): 44 s on 4 vCPUs (AMD EPYC)."]}}